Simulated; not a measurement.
{"formula": "Hf2ZrInB", "space_group": "P4/mmm", "property": "Bader charges", "method": {"name": "r²SCAN, with Bader's analysis of the density", "program": "our DFT code", "known_error": "In our tests on over 100 crystals, our DFT code's and VASP's mean charges of an element differed by 0.01 e in the median, and by about 0.3 e at most, in perchlorates, where our DFT code's match a calculation with all the electrons."}, "notes": ["A Bader charge is not an oxidation state: in a salt it's usually smaller, and in an alloy it also counts how the atoms share the space.", "Our own script averages the atoms' charges, and gives any maximum of the density on a bond between two like atoms of a non-metal or metalloid to those atoms.", "Electrons between the atoms, as in an electride, count as an atom's unless the density has a maximum there.", "The values leave out spin–orbit coupling."], "structure": {"cell": {"a": 4.589, "c": 4.649}, "sites": [["Hf", "2e", 0, 0.5, 0.5], ["Zr", "1a", 0, 0, 0], ["In", "1c", 0.5, 0.5, 0], ["B", "1b", 0, 0, 0.5]], "relaxed_in": "r²SCAN", "starting_structure": "a calculated one from the Alexandria database"}, "values": {"mean_charges_e": {"Hf": 1.29, "Zr": 1.36, "In": -1.5, "B": -2.45}, "mean_basin_volumes_Å3": {"Hf": 16.8, "Zr": 16.1, "In": 31.5, "B": 16.7}}, "ground_state": {"method": "r²SCAN", "program": "our DFT code", "energy_above_hull_meV_per_atom": 34, "magnetic_order": "none"}, "run_times": {"this_property": ["Our DFT code, r²SCAN single point with Bader charges (5 atoms, 896 k-points): 20 s on 4 vCPUs (AMD EPYC)."]}}